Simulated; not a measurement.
{"formula": "Sr3Ga4O9", "space_group": "P-1", "property": "point defect", "of": {"defect": "F on O's site", "site": ["O", "2i", 0.292, 0.2423, 0.2027]}, "method": {"name": "HSE06 supercell at one k-point, with the atoms relaxed from where r²SCAN left them after a search in PBEsol, and corrected for its size, with r²SCAN's changes of energy in a larger supercell of 256 atoms", "program": "VASP 6.6.1, with our DFT code for the band gap and the permittivities, and pydefect 0.10.1 for the correction", "known_error": "Twenty donors' levels were 0.13 eV from measured ones on average, but the eight deeper than 0.1 eV were 0.3 off and the worst 1.2; those tests had no larger supercell and no relaxation in the hybrid."}, "notes": ["Only the nearest neighbours are listed, so longer bonds may be left out. An element's sites are numbered in the order in which the structure lists them.", "The remaining notes are on the crystal's structure and ground state.", "The gap in r²SCAN is typically 20 to 30% too narrow, by our tests."], "caution": "Some of these results are doubtful; see the notes after them.", "structure": {"cell": {"a": 6.752, "b": 8.037, "c": 9.721, "alpha": 85.1, "beta": 72.56, "gamma": 74.36}, "sites": [["Sr", "2i", 0.0587, 0.0521, 0.1889], ["Sr", "2i", 0.1855, 0.5684, 0.177], ["Sr", "2i", 0.3132, 0.2148, 0.4605], ["Ga", "2i", 0.2511, 0.7496, 0.4434], ["Ga", "2i", 0.3355, 0.5515, 0.7336], ["Ga", "2i", 0.3906, 0.1709, 0.8006], ["Ga", "2i", 0.4388, 0.8055, 0.919], ["O", "2i", 0.0195, 0.8168, 0.3761], ["O", "2i", 0.206, 0.3734, 0.7632], ["O", "2i", 0.2171, 0.7409, 0.6383], ["O", "2i", 0.2425, 0.0155, 0.8984], ["O", "2i", 0.292, 0.2423, 0.2027], ["O", "2i", 0.3016, 0.6359, 0.9123], ["O", "2i", 0.377, 0.5223, 0.371], ["O", "2i", 0.4104, 0.801, 0.1143], ["O", "2i", 0.4368, 0.8973, 0.3849]], "relaxed_in": "r²SCAN", "starting_structure": "a calculated one from the Materials Project"}, "values": {"host_band_gap_eV": 4.69, "stable_charges": null, "transition_levels": [{"charges": "+1/-1", "above_valence_band_eV": null, "below_conduction_band_eV": null}]}, "ground_state": {"method": "r²SCAN", "program": "our DFT code", "energy_above_hull_meV_per_atom": 0, "magnetic_order": "none"}, "notes_on_the_results": {"notes": ["Charges from +1 to −1 were calculated, in a supercell of 96 atoms whose images lie 11.8 Å apart. There, at one mean-value k-point, away from Γ, VASP relaxed 37 defect structures with PBEsol, and then, with r²SCAN, the best at each charge that the defect held. A relaxation stops, often at its first step in the second functional, once it is predicted to gain under 4 meV more in the first or 8 meV in the second, and that gain is counted. One that runs out of steps may have up to 50 meV left. The size correction (after Kumagai and Oba) uses a static permittivity of 8.3 to 10.1 by axis. Each of three sites of O had its own search through the charges. The numbers here are for the site O5, on which the defect costs least in r²SCAN, to within 0.05 eV, at a charge of 0. Of the nine sites that O has, only three were calculated.", "VASP then relaxed the perfect cell and four of the defect's structures in HSE06, on the same lattice. The perfect cell's atoms moved by up to 0.03 Å, which gained 0.06 eV, and the defect's structures were given the same moves beforehand. The valence-band top is the perfect cell's highest level, moved by r²SCAN's step from its k-point to the true top. The gap of 4.69 eV is HSE06's by our DFT code on r²SCAN's structure, plus the 0.05 eV by which relaxing widened it at the cell's k-point.", "With r²SCAN, VASP also relaxed the states that are stable or nearly so in a larger supercell, of 256 atoms whose images lie 15.7 Å apart, and corrected them likewise. That changed their energies by 0.00 eV at +1, +0.02 eV at 0 and 0.00 eV at −1. HSE06 wasn't run in that cell, and its energies at those charges are given the same changes.", "As the Fermi level rises through the gap, the defect's charge seems to go from +1 to −1. (+1/−1) isn't settled: at a charge of 0, the study in r²SCAN, with self-interaction taken out, traps its electron, and the hybrid binds it less than that study does, and by under 0.6 eV if at all, starting from a structure from that study. Whatever that state's energy, the charges +1 and −1 cross 3.96 eV above the valence-band top and 0.72 eV below the conduction-band bottom, so the donor level is at least that deep. The charge of −1 may not be stable at all, since the state at a charge of 0 may lie lower.", "Counting from the valence-band top, the study from r²SCAN's energies, in HSE06's gap of 4.64 eV on r²SCAN's structure, has (+1/0) at 3.58 eV; (0/−1) unsettled at 3.99 eV. That study's energy at a charge of 0 isn't plain r²SCAN's, whose self-interaction tends to spread a carrier. The trapped electron's energy is taken from its orbital, as calculated in the same structure without that carrier. Not all of that study's levels are settled.", "At a charge of +1, it has 1 Ga at 1.90 Å and 3 Sr at 2.65 to 2.72 Å, where O had 1 Ga at 1.80 Å and 3 Sr at 2.51 to 2.54 Å. At a charge of −1, it has 3 Sr at 2.40 to 2.55 Å, 2 O at 2.57 to 2.87 Å and 2 Ga at 2.83 to 2.88 Å, where O had 1 Ga at 1.80 Å and 3 Sr at 2.51 to 2.54 Å (of which 1 Ga is now 3.29 Å away), and lies 1.6 Å off the site.", "The defect's own relaxation in HSE06 gained 0.02 eV at +1 and 0.02 eV at −1. With self-interaction taken out, the study in r²SCAN traps an electron 1.06 eV from the conduction-band bottom, at a charge of 0. Methods can differ by half an eV or more on such a carrier, even on one structure.", "The levels on the other sites are only for information, and are from r²SCAN's energies in the first supercell, counted from HSE06's valence-band top. On O6 it costs 0.43 eV more in mid-gap, and has (+1/−1) unsettled at 3.53 eV. On O8 it costs 0.58 eV more in mid-gap, and has (+1/−1) at 3.95 eV. So a lower state on another site may have been missed.", "These further numbers aren't settled. A state at a charge of 0 isn't counted, since a carrier is bound less than in r²SCAN with its self-interaction taken out. If it is counted, then by HSE06's own states, at +1, 0 and −1, the metastable (+1/0) lies 0.35 eV below the conduction-band bottom.", "HSE06 often makes so wide a gap too narrow, by a few tenths of an eV or, in the widest, by over 2 eV, so levels may lie further from one edge or both than is given, and one just inside the true gap may be missed."]}, "run_times": {"this_property": ["Our DFT code, r²SCAN single point (32 atoms, 24 k-points): 13 s on 4 vCPUs (Intel Xeon 6975P-C).", "Our DFT code, HSE06 single point with band energies (32 atoms, 12 k-points, bands at 7 k-points): 5.2 min on 16 vCPUs (AMD EPYC).", "Our DFT code, r²SCAN single point with band energies (32 atoms, 60 k-points, bands at 4 k-points): 36 s on 4 vCPUs (AMD EPYC 9R45).", "Our DFT code, r²SCAN DFPT Γ-point phonons, permittivity and Born charges with their ground state (32 atoms, 24 k-points, further k-points of its own for the field's response): 2.4 min on 16 vCPUs (AMD EPYC).", "pydefect, finite-size charge corrections, 48 runs: 2 to 4 s each on 4 vCPUs, summing to 2.1 min.", "Its runs, timed or not, include those on the perfect crystal, and the semilocal search for the defect's structures."]}}